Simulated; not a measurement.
{"formula": "NdTiO3", "space_group": "Pnma", "property": "magnetic ground state among collinear orders", "method": {"name": "r²SCAN+U (U = 1.4 eV on Ti)", "program": "our DFT code", "known_error": "On oxides and halides with a U in our tests, it told rightly whether a magnet has a net moment or is an antiferromagnet in 158 of 184, missed measured ordered moments by 0.3 μB on average, and gave an order to 10 of 11 that really have none. Its competing phases and elements may have used one too. Put on one zero, their energies agreed within 0.13 meV per atom in nine of ten, but about one magnetic run in fifty ended in another state."}, "notes": ["The moments are spins alone, and a site's is that within a sphere whose radius is about 0.4 of its atom's shortest bond.", "Nd is calculated as trivalent, with its 4f electrons held in the core, so their moment and levels are left out. Its PAW file is pslibrary's, regenerated with an added f projector that was set by agreement with VASP.", "A U can give moments to a compound with one d electron that really has none, as it does the metal SrVO₃, and VO₂, whose ions really pair."], "caution": "Some of these results are doubtful; see the notes after them.", "structure": {"cell": {"a": 5.772, "b": 7.78, "c": 5.498}, "sites": [["Nd", "4c", 0.0661, 0.25, 0.4818], ["Ti", "4a", 0, 0, 0], ["O", "4c", 0.4742, 0.25, 0.6012], ["O", "8d", 0.1971, 0.5486, 0.7007]], "relaxed_in": "r²SCAN+U (U = 1.4 eV on Ti)", "starting_structure": "a calculated one from the Materials Project"}, "values": {"magnetic_order_without_4f_moments": "ferromagnetic", "kind_of_order_is_decided_in_this_method": true, "net_moment_without_4f_moments_μB_per_formula_unit": 1.0, "magnetisation_without_4f_moments_T": 0.19, "site_moments_without_4f_moments_μB": {"Ti": 0.68}, "list_of_orders": [{"order": "parallel spins", "energy_meV_per_magnetic_atom": 0}, {"order": "spins opposed in half of the Ti–Ti pairs at 3.89 Å, none at 3.99 Å and none at 5.50 Å", "energy_meV_per_magnetic_atom": 1.7}, {"order": "spins opposed in all of the Ti–Ti pairs at 3.89 Å, none at 3.99 Å and none at 5.50 Å", "energy_meV_per_magnetic_atom": 3.4}, {"order": "spins opposed in half of the Ti–Ti pairs at 3.89 Å, 1/4 at 3.99 Å and half at 5.50 Å", "energy_meV_per_magnetic_atom": 4.4}, {"order": "spins opposed in all of the Ti–Ti pairs at 3.89 Å, all at 3.99 Å and none at 5.50 Å", "energy_meV_per_magnetic_atom": 12.5}]}, "measured": ["The measured magnetic order of its Ti atoms is antiferromagnetic, in a G-type pattern, at low temperature (quoted by Mochizuki and Imada, arXiv:cond-mat/0105135, 2001).", "The measured ordered moment of its Ti atoms is 0.535 μB, by neutron diffraction (assessed by Sefat et al., arXiv:cond-mat/0607286, 2006).", "A real order can be non-collinear, or repeat over a longer distance than any of the few arrangements that are calculated.", "An ordered moment that is measured by neutrons includes the orbital part, and in an antiferromagnet is lowered by zero-point fluctuations of the spins, while a calculated one is the spin within a sphere."], "ground_state": {"method": "r²SCAN+U", "program": "our DFT code", "energy_above_hull_meV_per_atom": 0}, "notes_on_the_results": {"notes": ["By their coarse meshes of k-points, the list's energies can be several meV off.", "The lowest calculated mixture of competing phases rests on the fitted energy of Ti, with which that metal's compounds are usually off by 0.1 eV for each of its atoms, and seldom by over 0.3. Alloys and other metal-rich compounds of Ti are left out in r²SCAN+U, and one of them might lower the mixture.", "The pairs that O bridges at over 140° are Ti–O–Ti at 3.89 Å (147°) and 3.99 Å (149°).", "This is the lowest state found from 19 collinear starts. The list's distances and energies, per Ti, are from rougher runs with fewer k-points, on the structure relaxed from parallel spins. With the two compared states relaxed and with the full k-points, the best other state of short period lies 3.1 meV per Ti higher. An order that turns over less often, as with two layers up and two down, lies closer to parallel spins, at +1.7 meV per Ti with the full k-points, but isn't counted as the best other state. The list leaves out further states, from +5.1 up.", "The electrons with a U may settle in several states, and this is the lowest that a search found in this cell."]}}